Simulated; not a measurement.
{"formula": "Sr2Fe(CN)2", "space_group": "Ibam", "property": "Bader charges", "method": {"name": "r²SCAN, with Bader's analysis of the density", "program": "our DFT code", "known_error": "In our tests on over 100 crystals, our DFT code's and VASP's mean charges of an element differed by 0.01 e in the median, and by about 0.3 e at most, in perchlorates, where our DFT code's match a calculation with all the electrons."}, "notes": ["A Bader charge is not an oxidation state: in a salt it's usually smaller, and in an alloy it also counts how the atoms share the space.", "Our own script averages the atoms' charges, and gives any maximum of the density on a bond between two like atoms of a non-metal or metalloid to those atoms.", "The remaining notes are on the crystal's structure and ground state.", "r²SCAN puts the magnetic metals Cr, Fe and Co too low in energy beside many of their compounds, so this crystal's energy above the hull may be too high."], "values": {"mean_charges_e": {"Sr": 1.48, "Fe": 0.55, "C": -0.07, "N": -1.69}, "mean_basin_volumes_Å3": {"Sr": 17.2, "Fe": 12.8, "C": 10.6, "N": 15.7}}, "structure": {"cell": {"a": 7.563, "b": 10.379, "c": 5.093}, "sites": [["Sr", "8j", 0.1563, 0.35, 0], ["Fe", "4a", 0, 0, 0.25], ["C", "8j", 0.1577, 0.0717, 0], ["N", "8j", 0.1831, 0.6203, 0]], "relaxed_in": "r²SCAN", "starting_structure": "a calculated one, made by putting other elements into a structure from the Materials Project or the Crystallography Open Database and relaxing it with the learned potential PET-OMat"}, "ground_state": {"method": "r²SCAN", "program": "our DFT code", "energy_above_hull_meV_per_atom": 8, "magnetic_order": "none"}, "notes_on_the_results": {"notes": ["The remaining notes are on the crystal's structure and ground state.", "At its size, the gap in r²SCAN is typically 20 to 40% too narrow, by our tests, and can be under half the real one."]}, "run_times": {"this_property": ["Our DFT code, r²SCAN single point with Bader charges (14 atoms, 192 k-points): 20 s on 4 vCPUs (AMD EPYC)."]}}